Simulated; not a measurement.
{"formula": "Ca5Zr3F22", "space_group": "P2_12_12", "property": "band gap under pressure", "method": {"name": "r²SCAN, from cells of slightly less and more volume with the shape and atoms relaxed, at 0 K", "program": "dft", "known_error": "In our tests of r²SCAN on nine mostly stiff crystals without moments, the gap's dE/d ln V was on average 1.0 eV from the measured one and its dE/dP 7 meV per GPa, though a soft crystal's error per GPa can be many times that."}, "notes": ["The remaining notes are on the crystal's structure and ground state.", "The gap of a halide in r²SCAN is typically 25 to 35% too narrow, by our tests."], "caution": "Some of these results are doubtful; see the notes after them.", "values": {"gap_slope_with_pressure_meV_per_GPa": 10.2, "gap_slope_with_log_volume_eV": -0.92, "least_direct_gap_slope_with_log_volume_eV": -0.88, "hydrostatic_bulk_modulus_GPa": 90.6}, "structure": {"cell": {"a": 7.387, "b": 9.993, "c": 9.893}, "sites": [["Ca", "2a", 0, 0, 0.0183], ["Ca", "2a", 0, 0, 0.4621], ["Ca", "2b", 0, 0.5, 0.9409], ["Ca", "4c", 0.2366, 0.2885, 0.2475], ["Zr", "2b", 0, 0.5, 0.5392], ["Zr", "4c", 0.2475, 0.2123, 0.7772], ["F", "4c", 0.0037, 0.1971, 0.8788], ["F", "4c", 0.0167, 0.6552, 0.1204], ["F", "4c", 0.0574, 0.8506, 0.2904], ["F", "4c", 0.0647, 0.1528, 0.6291], ["F", "4c", 0.0818, 0.6165, 0.3709], ["F", "4c", 0.0887, 0.3905, 0.7139], ["F", "4c", 0.2166, 0.0093, 0.8296], ["F", "4c", 0.2215, 0.6111, 0.605], ["F", "4c", 0.2254, 0.3939, 0.4684], ["F", "4c", 0.2385, 0.1127, 0.1053], ["F", "4c", 0.2409, 0.8515, 0.0671]], "relaxed_in": "r²SCAN", "starting_structure": "a measured one from the Crystallography Open Database"}, "ground_state": {"method": "r²SCAN", "program": "dft", "energy_above_hull_meV_per_atom": 0, "band_gap_eV": 6.22, "magnetic_order": "none"}, "notes_on_the_results": {"notes": ["With 2% less and more volume (steps of 0.02 in ln V), and the shape and atoms relaxed, the pressure changes by +1.90 and −1.72 GPa, which is a bulk modulus of 90.6 GPa. Each 1% of volume changes a by 0.22%, b by 0.31% and c by 0.47%.", "The r²SCAN gap changes by +19 meV when squeezed and by −18 meV when stretched, so dE/d ln V is −0.92 eV and dE/dP is 10.2 meV per GPa.", "The least direct gap changes by +19 meV when squeezed and by −16 meV when stretched, so its dE/d ln V is −0.88 eV and its dE/dP is 9.8 meV per GPa.", "A slope of under 1 eV in the volume is within the method's error, so even its sign is unsure."]}, "run_times": {"this_property": ["r²SCAN relaxation in a fixed cell, 6 runs (60 atoms, 54 k-points): from 45 s (1 step) to 1.9 min (5 steps) on 16 vCPUs (AMD EPYC), summing to 7.8 min.", "r²SCAN single point with band energies, 3 runs (60 atoms, 3×3×3 k-mesh): from 40 s (bands at 20 k-points) to 78 s (bands at 49 k-points) on 16 vCPUs (AMD EPYC), summing to 2.7 min.", "Together these used 2.8 vCPU-hours."]}}